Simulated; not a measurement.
{"formula": "MgCo4(P2O7)4", "space_group": "P1", "property": "Bader charges", "method": {"name": "r²SCAN+U (U = 2.3 eV on Co), with Bader's analysis of the density", "program": "our DFT code", "known_error": "In our tests on over 100 crystals, our DFT code's and VASP's mean charges of an element differed by 0.01 e in the median, and by about 0.3 e at most, in perchlorates, where our DFT code's match a calculation with all the electrons."}, "notes": ["Sites are numbered by element in the order of the structure's list, and are given only where an element's atoms differ by 0.05 e or more.", "A Bader charge is not an oxidation state: in a salt it's usually smaller, and in an alloy it also counts how the atoms share the space.", "Our own script averages the atoms' charges, and gives any maximum of the density on a bond between two like atoms of a non-metal or metalloid to those atoms.", "The remaining notes are on the crystal's structure and ground state.", "In our tests on oxides, the gap in r²SCAN with a U missed measured ones by 0.5 eV on average, and was about as often too wide as too narrow.", "r²SCAN+U can choose the wrong magnetic order, or give one to a crystal that really has none."], "caution": "The crystal's structure or ground state is in some doubt; see the notes after the results.", "values": {"mean_charges_e": {"Mg": 1.8, "Co": 1.87, "P": 3.88, "O": -1.44}, "charges_of_unlike_sites_e": {"Co1": 1.83, "Co2": 1.85, "Co3": 1.92, "Co4": 1.88, "O1": -1.46, "O2": -1.45, "O3": -1.54, "O4": -1.46, "O5": -1.42, "O6": -1.44, "O7": -1.52, "O8": -1.47, "O9": -1.39, "O10": -1.32, "O11": -1.36, "O12": -1.34, "O13": -1.59, "O14": -1.59, "O15": -1.32, "O16": -1.3, "O17": -1.35, "O18": -1.35, "O19": -1.35, "O20": -1.42, "O21": -1.39, "O22": -1.41, "O23": -1.45, "O24": -1.54, "O25": -1.37, "O26": -1.52, "O27": -1.59, "O28": -1.61}, "mean_basin_volumes_Å3": {"Mg": 5.4, "Co": 7.3, "P": 2.8, "O": 14.4}}, "structure": {"cell": {"a": 6.72, "b": 7.9, "c": 9.282, "alpha": 90.02, "beta": 108.95, "gamma": 90.52}, "sites": [["Mg", "1a", -0.0022, -0.0059, -0.0009], ["Co", "1a", 0.448, 0.8921, 0.5337], ["Co", "1a", 0.4566, 0.845, 0.0348], ["Co", "1a", 0.889, 0.3495, 0.5404], ["Co", "1a", 0.8864, 0.3914, 0.047], ["P", "1a", 0.1006, 0.1382, 0.3384], ["P", "1a", 0.1198, 0.5795, 0.8375], ["P", "1a", 0.2277, 0.6651, 0.2489], ["P", "1a", 0.234, 0.0764, 0.7446], ["P", "1a", 0.6412, 0.5381, 0.2429], ["P", "1a", 0.6393, 0.2026, 0.7389], ["P", "1a", 0.696, 0.0213, 0.3378], ["P", "1a", 0.7132, 0.7087, 0.8272], ["O", "1a", 0.0263, 0.1631, 0.6833], ["O", "1a", 0.0287, 0.5627, 0.2036], ["O", "1a", 0.0493, 0.176, 0.168], ["O", "1a", 0.0866, 0.2899, 0.4316], ["O", "1a", 0.0899, 0.5108, 0.6818], ["O", "1a", 0.0984, 0.449, 0.9514], ["O", "1a", 0.2218, 0.8093, 0.1343], ["O", "1a", 0.2479, 0.0135, 0.9062], ["O", "1a", 0.2644, 0.9293, 0.6486], ["O", "1a", 0.2681, 0.7304, 0.4108], ["O", "1a", 0.3155, 0.0544, 0.3933], ["O", "1a", 0.3315, 0.6768, 0.8963], ["O", "1a", 0.4039, 0.532, 0.2425], ["O", "1a", 0.4134, 0.2174, 0.7598], ["O", "1a", 0.5717, 0.7142, 0.6617], ["O", "1a", 0.5671, 0.0222, 0.1652], ["O", "1a", 0.643, 0.0331, 0.6599], ["O", "1a", 0.6391, 0.8721, 0.4216], ["O", "1a", 0.6634, 0.7082, 0.1704], ["O", "1a", 0.6793, 0.3494, 0.6483], ["O", "1a", 0.6741, 0.3913, 0.1458], ["O", "1a", 0.6819, 0.1961, 0.3968], ["O", "1a", 0.6948, 0.5387, 0.8933], ["O", "1a", 0.7021, 0.8607, 0.9277], ["O", "1a", 0.7812, 0.5321, 0.4074], ["O", "1a", 0.7983, 0.194, 0.9003], ["O", "1a", 0.9355, -0.008, 0.3474], ["O", "1a", 0.9539, 0.7302, 0.8278]], "relaxed_in": "r²SCAN+U (U = 2.3 eV on Co)", "starting_structure": "a calculated one from the Materials Project"}, "ground_state": {"method": "r²SCAN+U", "program": "our DFT code", "energy_above_hull_meV_per_atom": 106, "magnetic_order": "ferrimagnetic", "kind_of_order_is_decided_in_this_method": false}, "notes_on_the_results": {"notes": ["The remaining notes are on the crystal's structure and ground state.", "The magnetic order is undecided, since the lowest states are too close to rank with confidence."]}, "run_times": {"this_property": ["Our DFT code, r²SCAN+U single point with Bader charges (41 atoms, 224 k-points, spin-polarised): 21 min on 16 vCPUs (AMD EPYC)."]}}